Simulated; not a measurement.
{"formula": "Nb3S4", "space_group": "P6_3/m", "property": "Bader charges", "method": {"name": "r²SCAN, with Bader's analysis of the density", "program": "our DFT code", "known_error": "In our tests on over 100 crystals, our DFT code's and VASP's mean charges of an element differed by 0.01 e in the median, and by about 0.3 e at most, in perchlorates, where our DFT code's match a calculation with all the electrons."}, "notes": ["Sites are numbered by element in the order of the structure's list, and are given only where an element's atoms differ by 0.05 e or more.", "A Bader charge is not an oxidation state: in a salt it's usually smaller, and in an alloy it also counts how the atoms share the space.", "Our own script averages the atoms' charges, and gives any maximum of the density on a bond between two like atoms of a non-metal or metalloid to those atoms.", "Electrons between the atoms, as in an electride, count as an atom's unless the density has a maximum there."], "values": {"mean_charges_e": {"Nb": 1.43, "S": -1.07}, "charges_of_unlike_sites_e": {"S1": -1.26, "S2": -1.01}, "mean_basin_volumes_Å3": {"Nb": 13.2, "S": 22.4}}, "structure": {"cell": {"a": 9.648, "c": 3.385}, "sites": [["Nb", "6h", 0.4852, 0.1117, 0.25], ["S", "2c", "1/3", "2/3", 0.25], ["S", "6h", 0.3461, 0.2882, 0.25]], "relaxed_in": "r²SCAN", "starting_structure": "a calculated one from the Materials Project"}, "ground_state": {"method": "r²SCAN", "program": "our DFT code", "energy_above_hull_meV_per_atom": 0, "magnetic_order": "none"}, "notes_on_the_results": {"notes": ["The basins leave out 5% of the cell, where the density is under 0.001 electrons per bohr³."]}, "run_times": {"this_property": ["Our DFT code, r²SCAN single point with Bader charges (14 atoms, 375 k-points): 17 s on 16 vCPUs (Intel Xeon)."]}}